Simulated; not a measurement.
{"formula": "YbH2", "space_group": "Fm-3m", "property": "optical response and colour of a metal", "method": {"name": "r²SCAN", "program": "dft", "known_error": "In our tests on 21 metals, its reflectance near 633 nm missed the measured one by 4 percentage points in the median, but by 19 to 28 in copper, TiN and AuAl₂, and in an earlier test by 38 in VN."}, "notes": ["The spectrum is that of independent particles, without local fields or spin–orbit coupling. The free electrons' damping isn't calculated, but taken as 0.1 eV. The transitions between bands are smeared by 0.1 eV, and their lifetimes, which would smooth peaks and dips, are left out.", "A reflectance is a flat surface's at normal incidence, and the colour is that of its mirror reflection in daylight. They and ε are means over polarisations. The film is free-standing and has that mean ε, and the sunlight is AM1.5G. The sphere is far smaller than the wavelength, and a value for a range is a mean over photon energy. The dip is the lowest clear local minimum from 390 to 750 nm, and its place is only rough.", "The lowest plasmon is taken as the first energy at which ε₁ rises through zero with an ε₂ under 2, or under 5 if that zero is sharp. The strongest peak of energy loss can lie far higher.", "The remaining notes are on the crystal's structure and ground state.", "r²SCAN binds trivalent Yb too weakly, by about 0.6 eV for each Yb atom beyond its usual error, and divalent YbCl₂ by 0.4, in our tests against measurement. It also puts Yb's filled 4f levels too high, which narrows the gap of a compound of divalent Yb or closes it."], "caution": "Some of these results are doubtful; see the notes after them.", "values": {"unscreened_plasma_energy_of_free_electrons_eV": 3.29, "least_unscreened_plasma_energy_over_polarisations_eV": 3.23, "lowest_plasmon_eV": 2.02, "interband_onset_eV": null, "width_of_clear_window_above_plasmon_eV": 0.0, "reflectance_percent": {"450 nm": 11, "550 nm": 6, "633 nm": 24, "650 nm": 29}, "permittivity_at_633_nm": {"ε1": -0.31, "ε2": 1.6}, "dip_in_reflectance": {"wavelength_nm": 520, "reflectance_percent": 5}, "interband_ε2": {"0.5 eV": 18, "0.75 eV": 17, "1 eV": 9.3, "1.25 eV": 4.4, "1.5 eV": 2.7, "2 eV": 1.4, "3 eV": 1.6, "5 eV": 3.0}, "plasmonic_quality_−ε1/ε2_at_633_nm": 0.19, "colour_CIELAB": {"L*": 36, "a*": 32, "b*": -2, "C*": 32}, "sunlight_absorbed_by_an_opaque_piece_percent": 59, "daylight_through_a_10_nm_film_percent": 87, "absorption_of_a_small_sphere_in_water_um2_per_um3": {"400 to 700 nm": 15, "700 to 1350 nm": 31}, "mean_interband_ε2_from_800_to_2500_nm": 9.9}, "structure": {"cell": {"a": 5.217}, "sites": [["Yb", "4a", 0, 0, 0], ["H", "8c", 0.25, 0.25, 0.25]], "relaxed_in": "r²SCAN", "starting_structure": "a calculated one from the Materials Project"}, "ground_state": {"method": "r²SCAN", "program": "dft", "energy_above_hull_meV_per_atom": 0, "magnetic_order": "antiferromagnetic", "kind_of_order_is_decided_in_this_method": false}, "notes_on_the_results": {"notes": ["The free electrons' plasma energy is 3.29 eV (3.3 at 45° from c, 3.3 at 35° from a and 3.2 at 55° from b). With the transitions between bands, the lowest plasmon lies at 2.02 eV, where the mean ε₁ rises through zero and ε₂, with the free electrons' part, is 1.5.", "Up to 8 eV, the mean ε₂ of the transitions between bands has local peaks of 16 at 0.7 eV, 3.3 at 3.5 eV and 5.3 at 6.0 eV. It is already over 1 at 0.3 eV, the lowest energy that is looked at, so no onset is given. But it falls under 1 higher up. Counting only energies below 5 eV, it stays there longest from 2.37 eV, and that stretch ends at 2.69 eV. It is over 1 at the plasmon, so no clear window, in which it would stay under 1, opens there.", "Between 0.5 and 5 eV, a small sphere of it in water absorbs with its most prominent peak at 1.61 eV, where its cross-section for each volume is 62 μm² per μm³ and ε is −2.8 + 2.5i. The sphere's plasmon needs ε₁ near −3.5 and a small ε₂.", "These are the figures of the magnetic order that is given, and can change much with that order. The plasma energy and colour can be far off if the moments are false. Correlation, which makes the electrons of a narrow f band heavier, is left out, so the real plasma energies are probably lower. Its magnetic order, with its orbitals, has less symmetry than the structure, and so adds to any difference between polarisations. Domains, or warmth, would average that part out. r²SCAN misplaces the f levels of Yb, so the transitions from or to them are unreliable.", "The remaining notes are on the crystal's structure and ground state.", "The magnetic order is undecided, since the lowest states are too close to rank with confidence. DFT often gives a metal weak moments that the real one lacks, so this one's may not be real.", "Spin–orbit coupling takes the ground state's density of states at the Fermi level from 1.13 to 1.55 per eV per atom. So large a change may come from a sharp peak, and is then unreliable."]}, "run_times": {"this_property": ["r²SCAN single point with independent-particle optics (6 atoms, 2,916 k-points, 34 empty bands, spin-polarised): 5.3 min on 16 vCPUs (AMD EPYC)."]}}